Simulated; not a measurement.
{"formula": "GaAl2N3", "space_group": "Cm", "property": "point defect", "of": {"defect": "N on Al's site", "site": ["Al", "2a", 0.6655, 0, 0.3325]}, "method": {"name": "r²SCAN supercell at one k-point, searched from several starting structures in PBEsol, corrected for its size, and set against HSE06's band edges", "program": "VASP 6.6.1, with our DFT code for the band edges and the permittivity, and pydefect 0.10.1 for the correction", "known_error": "This sort of defect wasn't checked systematically, but donors' levels deeper than 0.1 eV were 0.4 eV from measured ones on average, and anion vacancies' 0.6 eV; formation energies were 0.5 eV off for Schottky and Frenkel pairs, nearly all in halides, and a like calculation of neutral oxygen vacancies was 0.8 eV off."}, "notes": ["N₂ is taken as no richer than at 1000 K and 1 bar, and all else is at 0 K.", "The remaining notes are on the crystal's structure and ground state.", "The gap in r²SCAN is typically 20 to 30% too narrow, by our tests."], "caution": "Some of these results are doubtful; see the notes after them.", "structure": {"cell": {"a": 11.475, "b": 3.131, "c": 7.414, "beta": 104.81}, "sites": [["Ga", "2a", 0, 0, 0], ["Ga", "2a", 0.3325, 0, 0.6641], ["Al", "2a", 0.0556, 0, 0.6086], ["Al", "2a", 0.3866, 0, 0.2773], ["Al", "2a", 0.6655, 0, 0.3325], ["Al", "2a", 0.7208, 0, 0.945], ["N", "2a", 0.1281, 0, 0.8691], ["N", "2a", 0.1785, 0, 0.4785], ["N", "2a", 0.4621, 0, 0.5367], ["N", "2a", 0.5144, 0, 0.1574], ["N", "2a", 0.7913, 0, 0.2067], ["N", "2a", 0.8451, 0, 0.8202]], "relaxed_in": "r²SCAN", "starting_structure": "a calculated one from the Materials Project"}, "values": {"host_band_gap_eV": 4.68, "stable_charges": [2, 1, 0, -1, -2], "further_charges_may_be_stable": true, "transition_levels": [{"charges": "+2/+1", "above_valence_band_eV": 0.98, "below_conduction_band_eV": 3.71}, {"charges": "+1/0", "above_valence_band_eV": 2.3, "below_conduction_band_eV": 2.38}, {"charges": "0/-1", "above_valence_band_eV": 2.62, "below_conduction_band_eV": 2.06}, {"charges": "-1/-2", "above_valence_band_eV": 3.91, "below_conduction_band_eV": 0.78}], "formation_energy_with_fermi_level_at_valence_band_top_eV": {"+2": 5.89, "+1": 6.87, "0": 9.17, "-1": 11.79, "-2": 15.7}, "formation_energy_with_fermi_level_in_mid_gap_eV": 9.17, "growth_for_these_energies": {"favours_the_defect": "most", "chemical_potentials_from_elements_at_0_K_eV": {"N": -1.03, "Al": -2.23}, "in_equilibrium_with": ["the phases into which the crystal would decompose, in its place", "N₂ gas at 1000 K and 1 bar", "solid GaN from the Materials Project"]}, "opposite_growth": {"chemical_potentials_from_elements_at_0_K_eV": {"N": -1.31, "Al": -1.96}, "in_equilibrium_with": ["the phases into which the crystal would decompose, in its place", "elemental Ga", "solid AlN from the Materials Project"], "adds_to_formation_energy_eV": 0.55}, "unpaired_electrons": {"+2": 0, "+1": 1, "0": 0, "-1": 1, "-2": 0}, "capture_of_a_carrier": {"charge_before": 1, "captures": "electron", "zero_phonon_line_eV": 2.38, "relaxation_energy_eV": 0.77, "mean_phonon_energy_meV": 69, "huang_rhys_factor": 11.1, "classical_barrier_to_nonradiative_capture_eV": 0.85, "emission_peak_if_radiative_eV": 1.62, "emission_width_at_300_K_eV": 0.58}}, "ground_state": {"method": "r²SCAN", "program": "our DFT code", "energy_above_hull_meV_per_atom": 6, "magnetic_order": "none"}, "notes_on_the_results": {"notes": ["Charges from +2 to −2 were calculated, in a supercell of 96 atoms whose images lie 9.7 Å apart. There, at one mean-value k-point, away from Γ, VASP relaxed 19 defect structures with PBEsol, and then, with r²SCAN, the best at each charge that the defect held. A relaxation stops, often at its first step in the second functional, once it is predicted to gain under 4 meV more in the first or 8 meV in the second, and that gain is counted. One that runs out of steps may have up to 50 meV left. The size correction (after Kumagai and Oba) uses a static permittivity of 8.3 to 9.5 by axis. Of three sites it is on the one that is lowest at a charge of +2, by 0.19 and 0.45 eV in PBEsol. Its other charges were started only there, and on another site its levels may differ. Of the four sites that Al has, only three were calculated.", "Aligned by the mean electrostatic potential, HSE06's valence-band top lies 0.63 eV below r²SCAN's, and its conduction-band bottom 0.16 eV above r²SCAN's, whose gap is 3.89 eV with the supercell's settings. Unless it is said below, a deep level stays put while those edges move, so its depth changes by that edge's shift.", "At a charge of +2, it has 4 N at 1.53 to 1.60 Å, where Al had 4 N at 1.88 to 1.91 Å. At a charge of +1, with one unpaired electron and 79% of the atoms' spin on two N, it has 3 N at 1.49 Å, where Al had 4 N at 1.88 to 1.91 Å (of which 1 N is now 2.43 Å away), and lies 0.3 Å off the site. At a charge of 0, it has 3 N at 1.52 to 1.58 Å, where Al had 4 N at 1.88 to 1.91 Å (of which 1 N is now 2.65 Å away). At a charge of −1, with one unpaired electron and 65% of the atoms' spin on one N, it has 2 N at 1.47 Å, where Al had 4 N at 1.88 to 1.91 Å (of which 2 N are now 2.55 to 3.02 Å away), and lies 1.0 Å off the site. At a charge of −2, it has 2 N at 1.55 to 1.59 Å, where Al had 4 N at 1.88 to 1.91 Å (of which 2 N are now 2.68 to 3.06 Å away), and lies 1.0 Å off the site.", "These energies put the crystal 6 meV per atom above its competing phases of other formulas, which is within the functional's error, so it is taken as level with them, which narrows the chemical potentials' range or fixes them.", "At a charge of +1 the defect can capture an electron from the conduction-band bottom, which frees 2.38 eV. The atoms then move, by 1.8 amu^½ Å in mass-weighted distance, and give 0.77 eV to phonons, so the emission peaks at 1.62 eV. Of that relaxation, 0.19 eV is the correction for the cell's size, mostly for the ions' polarisation beyond it. The motion and its forces are only those within the cell. By the forces that set off that motion, the phonons' mean energy is 69 meV, and so the Huang–Rhys factor is 11. That makes the band 0.54 eV wide at half its height in the cold, and 0.58 eV at 300 K. The two states' parabolas cross 0.85 eV up, which is the classical barrier to capture without light. Any error in HSE06's gap passes into these energies. Stiff modes rule the phonons' mean energy, so the Huang–Rhys factor is a lower bound. In our tests in GaN, this method's emission peaks were 0.15 to 0.9 eV too low.", "A separate search, for the crystal's doping limits, found this defect lower, with a formation energy at the valence-band top of 11.54 eV at a charge of −1, 15.51 eV at −2, 18.97 eV at −3 and 23.75 eV at −4, though perhaps on another site. So a stable charge or a level may be missing or wrong here.", "Only the nearest neighbours are listed, so longer bonds may be left out. HSE06 often makes so wide a gap too narrow, by a few tenths of an eV or, in the widest, by over 2 eV, so levels may lie further from one edge or both than is given, and one just inside the true gap may be missed. The edges' error also passes into the formation energies of charged states, and of those with a shallow or localised carrier."]}, "run_times": {"this_property": ["Our DFT code, r²SCAN single point (12 atoms, 81 k-points): 15 s on 4 vCPUs (AMD EPYC 7R13).", "Our DFT code, HSE06 single point (12 atoms, 48 k-points): 28 s on 16 vCPUs (AMD EPYC).", "Our DFT code, r²SCAN single point with band energies (12 atoms, 162 k-points, bands at 4 k-points): 13 s on 4 vCPUs (AMD EPYC).", "Our DFT code, r²SCAN DFPT Γ-point phonons, permittivity and Born charges with their ground state (12 atoms, 81 k-points, further k-points of its own for the field's response): 54 s on 4 vCPUs (Intel Xeon 6975P-C).", "pydefect, finite-size charge corrections, 19 runs: 2 to 4 s each on 4 vCPUs (AMD EPYC), summing to 47 s.", "Its runs, timed or not, include those on the perfect crystal, and any on an element, but not those behind its hull of competing phases."]}}